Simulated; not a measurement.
{"formula": "Cs3LiTi7O16", "space_group": "P1", "property": "point defect", "of": {"defect": "V on Li's site"}, "method": {"name": "r²SCAN supercell at one k-point, searched from several starting structures in PBEsol, relaxed in VASP, given its energies by single points in our DFT code, corrected for its size, and set against HSE06's band edges", "program": "VASP 6.6.1 for the supercells' structures, with our DFT code for their energies, our DFT code for the band edges and the permittivity, and pydefect 0.10.1 for the correction", "known_error": "Twenty-nine levels of Ti to Cu, nearly all in tetrahedral semiconductors, were 0.2 eV from measured ones on average, but both in gaps of over 3.5 eV were 0.8 too high; formation energies were 0.5 eV off for Schottky and Frenkel pairs, nearly all in halides, and a like calculation of neutral oxygen vacancies was 0.8 eV off. All those tests but the oxygen vacancies' had VASP's energies for the supercells, and not our DFT code's. The cells weren't relaxed again in our DFT code, which would usually change the energies only slightly. A capture's relaxation and emission peak are more sensitive to that."}, "notes": ["Charges from +4 to 0 were calculated, in a supercell of 81 atoms whose images lie 10.3 Å apart. There, at one mean-value k-point, away from Γ, VASP relaxed 26 defect structures with PBEsol, and then, with r²SCAN, the best at each charge that the defect held. A relaxation stops, often at its first step in the second functional, once it is predicted to gain under 4 meV more in the first or 8 meV in the second, and that gain is counted. One that runs out of steps may have up to 50 meV left. The size correction (after Kumagai and Oba) uses a static permittivity of 9 to 55 by axis.", "Only the nearest neighbours are listed, so longer bonds may be left out. In such a compound of Ti, HSE06's gap may be too wide as well as too narrow, and the levels' depths err with it. The edges' error also passes into the formation energies of charged states, and of those with a shallow or localised carrier.", "The remaining notes are on the crystal's structure and ground state.", "In a wide-gap oxide of Ti, V, Nb, Ta, Mo or W, the gap in r²SCAN is typically 0 to 15% below the measured edge of absorption, by our tests."], "caution": "Some of these results are doubtful; see the notes after them.", "structure": {"cell": {"a": 7.06, "b": 7.089, "c": 8.819, "alpha": 103.73, "beta": 89.93, "gamma": 114.7}, "sites": [["Cs", "1a", 0, 0, 0], ["Cs", "1a", 0.311, 0.6888, 1.0077], ["Cs", "1a", 0.6946, 0.318, 1.0157], ["Li", "1a", 0.0445, 0.6405, 0.3747], ["Ti", "1a", -0.0431, 0.3567, 0.6179], ["Ti", "1a", 0.2035, 0.0981, 0.6194], ["Ti", "1a", 0.285, 0.3971, 0.3735], ["Ti", "1a", 0.449, 0.8498, 0.6183], ["Ti", "1a", 0.5464, 0.145, 0.3906], ["Ti", "1a", 0.7107, 0.6037, 0.6191], ["Ti", "1a", 0.803, 0.8811, 0.3741], ["O", "1a", 0.0545, 0.1639, 0.4429], ["O", "1a", 0.1521, 0.4391, 0.2325], ["O", "1a", 0.0967, 0.272, 0.752], ["O", "1a", 0.2063, 0.5736, 0.5653], ["O", "1a", 0.3134, 0.9241, 0.4522], ["O", "1a", 0.3347, 1.0096, 0.7559], ["O", "1a", 0.3989, 0.2137, 0.2563], ["O", "1a", 0.4502, 0.3349, 0.5756], ["O", "1a", 0.5532, 0.6628, 0.4389], ["O", "1a", 0.6023, 0.7772, 0.7509], ["O", "1a", 0.6567, 0.9834, 0.2566], ["O", "1a", 0.6967, 0.0887, 0.5751], ["O", "1a", 0.7976, 0.4111, 0.4523], ["O", "1a", 0.8911, 0.7357, 0.233], ["O", "1a", 0.8667, 0.5418, 0.7556], ["O", "1a", 0.9388, 0.8413, 0.565]], "relaxed_in": "r²SCAN", "starting_structure": "a guess, made by putting other elements into another crystal's structure, and relaxing or resizing it with learned potentials"}, "values": {"host_band_gap_eV": 4.56, "stable_charges": [4, 3, 2, 1, 0], "further_charges_may_be_stable": true, "transition_levels": [{"charges": "+4/+3", "above_valence_band_eV": 2.22, "below_conduction_band_eV": 2.34}, {"charges": "+3/+2", "above_valence_band_eV": 2.68, "below_conduction_band_eV": 1.88}, {"charges": "+2/+1", "above_valence_band_eV": 3.75, "below_conduction_band_eV": 0.81}, {"charges": "+1/0", "above_valence_band_eV": 4.51, "below_conduction_band_eV": 0.05}], "formation_energy_with_fermi_level_at_valence_band_top_eV": {"+4": -12.98, "+3": -10.77, "+2": -8.09, "+1": -4.34, "0": 0.17}, "formation_energy_with_fermi_level_in_mid_gap_eV": -3.93, "growth_for_these_energies": {"favours_the_defect": "most", "chemical_potentials_from_elements_at_0_K_eV": {"V": -0.25, "Li": -1.5}, "in_equilibrium_with": ["solid Cs₂Ti₄O₉ from the Materials Project", "solid Cs₂Ti₂O₅ (structure by analogy)", "solid Ti₄V₂O₉ from Alexandria"]}, "unpaired_electrons": {"+4": 0, "+3": 1, "+2": 2, "+1": 3, "0": 4}, "capture_of_a_carrier": {"charge_before": 4, "captures": "electron", "zero_phonon_line_eV": 2.34, "relaxation_energy_eV": 0.93, "mean_phonon_energy_meV": 73, "huang_rhys_factor": 12.7, "classical_barrier_to_nonradiative_capture_eV": 0.53, "emission_peak_if_radiative_eV": 1.41, "emission_width_at_300_K_eV": 0.65}}, "ground_state": {"method": "r²SCAN", "program": "our DFT code", "energy_above_hull_meV_per_atom": 0, "magnetic_order": "none"}, "notes_on_the_results": {"notes": ["Aligned by the mean electrostatic potential, HSE06's valence-band top lies 0.68 eV below r²SCAN's, and its conduction-band bottom 0.56 eV above r²SCAN's, whose gap is 3.32 eV with the supercell's settings. Unless it is said below, a deep level stays put while those edges move, so its depth changes by that edge's shift.", "The formation energies and levels are from single points in our DFT code with r²SCAN, at the same k-point, on the structures that VASP relaxed: the perfect cell's and the defect's at charges of +4, +3, +2, +1 and 0. The elements' energies are our DFT code's too, as the chemical potentials are. The structures, the spins, the orbitals that decide which states count and the relaxation that follows a capture are VASP's. So are r²SCAN's own gap and band edges above, and the energy by which the perfect crystal traps a carrier, which therefore compares only roughly with the energies here.", "At a charge of 0 the electron has a wide orbital made of the band's own states, so that electron's energy is counted from the conduction-band bottom, and moves with it from r²SCAN to HSE06.", "At a charge of +4, it has 6 O at 1.73 to 2.14 Å, where Li had 6 O at 2.05 to 2.28 Å. At a charge of +3, with one unpaired electron and 86% of the atoms' spin on one V, it has 6 O at 1.76 to 2.14 Å, where Li had 6 O at 2.05 to 2.28 Å. At a charge of +2, with two unpaired electrons and 92% of the atoms' spin on one V, it has 6 O at 1.97 to 2.11 Å, where Li had 6 O at 2.05 to 2.28 Å. At a charge of +1, with three unpaired electrons and 79% of the atoms' spin on one V, it has 6 O at 2.02 to 2.10 Å, where Li had 6 O at 2.05 to 2.28 Å. At a charge of 0, with four unpaired electrons and 56% of the atoms' spin on one V, it has 6 O at 2.03 to 2.09 Å, where Li had 6 O at 2.05 to 2.28 Å.", "At a charge of +4 the defect can capture an electron from the conduction-band bottom, which frees 2.34 eV. The atoms then move, by 1.8 amu^½ Å in mass-weighted distance, and give 0.93 eV to phonons, so the emission peaks at 1.41 eV. Of that relaxation, 0.29 eV is the correction for the cell's size, mostly for the ions' polarisation beyond it. The motion and its forces are only those within the cell. By the forces that set off that motion, the phonons' mean energy is 73 meV, and so the Huang–Rhys factor is 13. That makes the band 0.62 eV wide at half its height in the cold, and 0.65 eV at 300 K. The two states' parabolas cross 0.53 eV up, which is the classical barrier to capture without light. Any error in HSE06's gap passes into these energies. Stiff modes rule the phonons' mean energy, so the Huang–Rhys factor is a lower bound. This isn't the light of a transition within V's own d or f shells, which wasn't calculated. The electron is taken from its band's edge, though by this method it first traps itself in this crystal, by 0.56 eV, which would lower the zero-phonon line by as much. In our tests in GaN, this method's emission peaks were 0.15 to 0.9 eV too low.", "Where V has a partly filled d or f shell, its levels are less sure, since r²SCAN misplaces such a shell. No run was made at a negative charge, since the search stops where PBEsol shows no level of the defect's own for more electrons, so such a state isn't ruled out.", "O₂ is taken as no richer than at 1000 K and 1 bar, and all else is at 0 K. With the Fermi level less than 4.34 eV above the valence-band top its energy is below zero, so it would form until it had pushed the Fermi level back.", "The remaining notes are on the crystal's structure and ground state.", "The crystal's relaxation moved far from the starting structure."]}, "run_times": {"this_property": ["Our DFT code, r²SCAN single point (27 atoms, 24 k-points): 28 s on 4 vCPUs (Intel Xeon).", "Our DFT code, HSE06 single point with band energies (27 atoms, 18 k-points, bands at 4 k-points): 3.1 min on 16 vCPUs (Intel Xeon).", "Our DFT code, r²SCAN single point with band energies (27 atoms, 48 k-points, bands at 4 k-points): 10 s on 16 vCPUs (AMD EPYC).", "Our DFT code, r²SCAN DFPT Γ-point phonons, permittivity and Born charges with their ground state (27 atoms, 24 k-points, further k-points of its own for the field's response): 76 s on 16 vCPUs (AMD EPYC).", "pydefect, finite-size charge corrections, 25 runs: 2 to 4 s each on 4 vCPUs, summing to 74 s.", "Our DFT code, r²SCAN single point, 6 runs (81 atoms, 1 k-point): from 18 s to 95 s (spin-polarised, charged cell) on 4 vCPUs (Intel Xeon), summing to 6.5 min.", "Its runs, timed or not, include those on the perfect crystal, and any on an element, but not those behind its hull of competing phases."]}}